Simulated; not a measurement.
{"formula": "CsFeCr2O8", "space_group": "P-3", "property": "Bader charges", "method": {"name": "r²SCAN+U (U = 2.5 eV on Fe and 1 eV on Cr), with Bader's analysis of the density", "program": "our DFT code", "known_error": "In our tests on over 100 crystals, our DFT code's and VASP's mean charges of an element differed by 0.01 e in the median, and by about 0.3 e at most, in perchlorates, where our DFT code's match a calculation with all the electrons."}, "notes": ["Sites are numbered by element in the order of the structure's list, and are given only where an element's atoms differ by 0.05 e or more.", "A Bader charge is not an oxidation state: in a salt it's usually smaller, and in an alloy it also counts how the atoms share the space.", "Our own script averages the atoms' charges, and gives any maximum of the density on a bond between two like atoms of a non-metal or metalloid to those atoms.", "The remaining notes are on the crystal's structure and ground state.", "In our tests on oxides, the gap in r²SCAN with a U missed measured ones by 0.5 eV on average, and was about as often too wide as too narrow.", "r²SCAN+U can choose the wrong magnetic order, or give one to a crystal that really has none."], "structure": {"cell": {"a": 5.31, "c": 8.208}, "sites": [["Cs", "1a", 0, 0, 0], ["Fe", "1b", 0, 0, 0.5], ["Cr", "2d", "1/3", "2/3", 0.2945], ["O", "2d", "1/3", "2/3", 0.0994], ["O", "6g", 0.0898, 0.3375, 0.3572]], "relaxed_in": "r²SCAN+U (U = 2.5 eV on Fe and 1 eV on Cr)", "starting_structure": "a calculated one from the Alexandria database"}, "values": {"mean_charges_e": {"Cs": 0.93, "Fe": 2.05, "Cr": 2.22, "O": -0.93}, "charges_of_unlike_sites_e": {"O1": -0.82, "O2": -0.96}, "mean_basin_volumes_Å3": {"Cs": 34.4, "Fe": 7.4, "Cr": 7.4, "O": 16.8}}, "ground_state": {"method": "r²SCAN+U", "program": "our DFT code", "energy_above_hull_meV_per_atom": 0, "magnetic_order": "antiferromagnetic"}, "notes_on_the_results": {"notes": ["The basins leave out 5% of the cell, where the density is under 0.001 electrons per bohr³."]}, "run_times": {"this_property": ["Our DFT code, r²SCAN+U single point with Bader charges (24 atoms, 96 k-points, spin-polarised): 1.9 min on 16 vCPUs (Intel Xeon)."]}}